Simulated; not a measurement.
{"formula": "Sr3BiN", "space_group": "Pm-3m", "property": "infrared spectrum", "method": {"name": "r²SCAN+rVV10, from the harmonic vibrations at Γ and the Born charges, with the response to a field in r²SCAN", "program": "dft", "known_error": "In our tests of r²SCAN on 200 measured infrared and Raman lines of 41 crystals, half of the frequencies were within 1.6% and nine in ten within 7%, soft ones worst, but no intensity was compared with a measurement."}, "notes": ["By symmetry, the optical modes are 3T1u, seen in infrared spectra alone; and T2u, seen in neither.", "The lines are at their harmonic, transverse frequencies. Stability away from Γ wasn't calculated. Intensities are areas, averaged over directions and for a mole of the formula as it's written. A relative one has the largest as 100, and is null where symmetry forbids the line. Only the main shares of the kinetic energy are given. A line with no motion named may still stretch bonds.", "The remaining notes are on the crystal's structure and ground state.", "The ground state's two gaps alone don't show whether spin–orbit coupling has inverted the bands.", "Without spin–orbit coupling, the gap in r²SCAN+rVV10 of a compound of Pb, Bi or Po can be far wider than the real one, as it is in PbTe and Bi₂Te₃.", "With spin–orbit coupling a gap in r²SCAN+rVV10 is usually too narrow, unless the bands are inverted, so it needn't be nearer the real one than the gap without."], "caution": "Some of these results are doubtful; see the notes after them.", "values": {"infrared_active_lines": 3, "strongest_line_cm-1": 242, "its_intensity_km_per_mol": 4400, "total_intensity_km_per_mol": 4849, "highest_polar_longitudinal_frequency_cm-1": 345, "lines": [{"frequency_cm-1": 74, "symmetry": "T1u", "relative_intensity": 10, "raman_active": false, "kinetic_energy": "Bi 57%, Sr 43%"}, {"frequency_cm-1": 83, "symmetry": "T2u", "relative_intensity": null, "raman_active": false, "kinetic_energy": "Sr 100%"}, {"frequency_cm-1": 160, "symmetry": "T1u", "relative_intensity": 0, "raman_active": false, "kinetic_energy": "Sr 100%"}, {"frequency_cm-1": 242, "symmetry": "T1u", "relative_intensity": 100, "raman_active": false, "kinetic_energy": "N 97%", "motion": "stretches Sr–N"}]}, "structure": {"cell": {"a": 5.199}, "sites": [["Sr", "3c", 0, 0.5, 0.5], ["Bi", "1a", 0, 0, 0], ["N", "1b", 0.5, 0.5, 0.5]], "relaxed_in": "r²SCAN+rVV10", "starting_structure": "a calculated one from the Materials Project"}, "ground_state": {"method": "r²SCAN+rVV10", "program": "dft", "energy_above_hull_meV_per_atom": 0, "magnetic_order": "none"}, "notes_on_the_results": {"notes": ["The Born charges, as means over directions and each element's atoms, are 2.51 for Sr, −3.10 for Bi and −4.42 for N. A flat surface's strongest phonon polariton, at which the permittivity is −1, lies at 336 cm⁻¹.", "Spin–orbit coupling may invert the bands, and these values, which leave it out, could then be far off.", "The remaining notes are on the crystal's structure and ground state.", "Learned potentials relaxed some other structures of this formula and put them higher, and DFT didn't calculate them, so one may still be lower."]}, "run_times": {"this_property": ["r²SCAN+rVV10 finite-difference Γ-point phonons with their ground state (5 atoms, 256 k-points): 32 s on 16 vCPUs (AMD EPYC).", "r²SCAN DFPT permittivity and Born charges with their ground state (5 atoms, 256 k-points, 1,960-point k-mesh for the field's response in a reduced basis): 5.4 min on 4 vCPUs (AMD EPYC).", "Together these used 30 vCPU-minutes."]}}